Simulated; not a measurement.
{"formula": "RbMgZnF6", "space_group": "Imma", "property": "electric field gradients and quadrupole couplings", "method": {"name": "r²SCAN", "program": "dft", "known_error": "In our tests on 74 crystals, none a known magnet or with a U, 83 quadrupole couplings lay typically 10% from the measured ones, but small ones can be far off, and in four salts with nearly degenerate d orbitals Fe's Mössbauer splittings were mostly 1.6 to 3 times too large."}, "notes": ["The gradients are for atoms at rest. Vzz is the tensor's principal value of largest size. A coupling is the size of eQVzz/h, for the isotope's tabulated quadrupole moment Q (Stone, IAEA, INDC(NDS)-0833, 2021). A site's number counts its element's sites in the structure's order.", "The gradients are those of the magnetic state, whose order, uneven filling of the orbitals or slight distortion can give a site a gradient or an asymmetry that the structure's symmetry forbids. Where it makes a site's atoms differ, the largest is given. An NQR line leaves out the hyperfine field of that order, which would split it.", "The remaining notes are on the crystal's structure and ground state.", "Without a U, r²SCAN can turn an insulating oxide or halide with moments into a metal.", "r²SCAN can give a metal moments that are too large, or that the real one lacks, and can choose the wrong order."], "caution": "Some of these results are doubtful; see the notes after them.", "values": {"sites": {"Rb": {"Vzz_1e21_V_per_m2": -0.68, "asymmetry": 0.16, "isotope": "87Rb", "quadrupole_coupling_size_MHz": 2.19, "highest_NQR_line_MHz": 1.1}, "Mg": {"Vzz_1e21_V_per_m2": -1.32, "asymmetry": 0.66, "isotope": "25Mg", "quadrupole_coupling_size_MHz": 6.35, "highest_NQR_line_MHz": 1.78}, "Zn": {"Vzz_1e21_V_per_m2": -2.2, "asymmetry": 0.52, "Vzz_axis": "towards a neighbouring F", "isotope": "67Zn", "quadrupole_coupling_size_MHz": 6.49, "highest_NQR_line_MHz": 1.86}, "F1": {"Vzz_1e21_V_per_m2": 2.34, "asymmetry": 0.3}, "F2": {"Vzz_1e21_V_per_m2": 15.2, "asymmetry": 0.22}, "F3": {"Vzz_1e21_V_per_m2": 13.3, "asymmetry": 0.23}}}, "structure": {"cell": {"a": 7.109, "b": 7.366, "c": 10.1}, "sites": [["Rb", "4e", 0, 0.25, 0.6181], ["Mg", "4c", 0.25, 0.25, 0.25], ["Zn", "4a", 0, 0, 0], ["F", "4e", 0, 0.25, 0.3252], ["F", "4e", 0, 0.25, 0.9339], ["F", "16j", 0.1935, 0.0485, 0.1254]], "relaxed_in": "r²SCAN", "starting_structure": "a calculated one from the Alexandria database"}, "ground_state": {"method": "r²SCAN", "program": "dft", "energy_above_hull_meV_per_atom": 29, "magnetic_order": "ferromagnetic"}, "notes_on_the_results": {"notes": ["At Rb, Mg, F1, F2 and F3, a coarser mesh of k-points may change the gradient by up to a quarter, or by 0.04 × 10²¹ V/m² where it is small."]}, "run_times": {"this_property": ["r²SCAN single point with electric field gradients, 2 runs (18 atoms, spin-polarised): 43 s (7×7×7 k-mesh) and 71 s (9×9×9 k-mesh) on 16 vCPUs (Intel Xeon)."]}}